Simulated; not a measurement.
{"formula": "ZrTiO4", "space_group": "P2_12_12", "property": "second-order optical susceptibility", "method": {"name": "r²SCAN perturbation theory to third order, for the electrons at low frequency with the ions held", "program": "The DFT code, with our own scripts for the figures over directions", "known_error": "In our tests on 17 crystals with gaps over 1.5 eV in r²SCAN, a main entry was typically 15% from the one measured with infrared light and at worst 3 times it, in NaNO₂, and small entries were far rougher."}, "notes": ["The response has local fields but no excitons, and keeps r²SCAN's own gap, which is about 3.2 eV on its k-mesh, though a mesh can miss the band edges.", "d is half of χ⁽²⁾, in Voigt's notation with x, y and z along a, b and c. Symmetry, and Kleinman's at low frequency, gives the entries that aren't listed, and all change sign in the inverted crystal.", "A powder's d is Kurtz and Perry's root mean square over orientations, which ignores phase matching. The largest d is a size, without its sign.", "Miller's ratio is the powder's d over the cube of the mean linear susceptibility.", "The remaining notes are on the crystal's structure and ground state.", "In a wide-gap oxide of Ti, V, Nb, Ta, Mo or W, the gap in r²SCAN is typically 0 to 15% below the measured edge of absorption, by our tests."], "values": {"powder_d_pm_per_V": 2.07, "largest_d_with_pump_and_harmonic_polarised_alike_pm_per_V": 2.83, "light_polarised_for_that_d": "at θ = 55° from z and φ = 45° from x", "d_pm_per_V": {"d14": 2.45}, "refractive_indices_for_light_polarised": {"along a": 2.429, "along b": 2.414, "along c": 2.288}, "miller_ratio_pm_per_V": 0.021}, "measured": ["Measured on ZrTiO4 (Pbcn): refractive index 2.2 (film, at 500 nm)."], "structure": {"cell": {"a": 4.738, "b": 5.096, "c": 5.648}, "sites": [["Zr", "2a", 0, 0, 0.0769], ["Ti", "2b", 0, 0.5, 0.4305], ["O", "4c", 0.2169, 0.6607, 0.1493], ["O", "4c", 0.2381, 0.1772, 0.375]], "relaxed_in": "r²SCAN", "starting_structure": "a calculated one from the Materials Project"}, "ground_state": {"method": "r²SCAN", "program": "dft", "energy_above_hull_meV_per_atom": 56, "magnetic_order": "none"}, "notes_on_the_results": {"notes": ["The remaining notes are on the crystal's structure and ground state.", "Another structure of this formula, one from Alexandria in space group P2/c, lies 52 meV per atom below the crystal."]}, "run_times": {"this_property": ["r²SCAN DFPT Raman tensors and χ⁽²⁾ with their ground state (12 atoms, 36 k-points, 80-point k-mesh for the density and further k-points of its own for the field's response): 58 s on 16 vCPUs (Intel Xeon)."]}}